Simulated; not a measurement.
{"formula": "LaNi2RuB", "space_group": "P4/mmm", "property": "Bader charges", "method": {"name": "r²SCAN, with Bader's analysis of the density", "program": "our DFT code", "known_error": "In our tests on over 100 crystals, our DFT code's and VASP's mean charges of an element differed by 0.01 e in the median, and by about 0.3 e at most, in perchlorates, where our DFT code's match a calculation with all the electrons."}, "notes": ["A Bader charge is not an oxidation state: in a salt it's usually smaller, and in an alloy it also counts how the atoms share the space.", "Our own script averages the atoms' charges, and gives any maximum of the density on a bond between two like atoms of a non-metal or metalloid to those atoms.", "Electrons between the atoms, as in an electride, count as an atom's unless the density has a maximum there."], "structure": {"cell": {"a": 4.096, "c": 4.208}, "sites": [["La", "1a", 0, 0, 0], ["Ni", "2e", 0, 0.5, 0.5], ["Ru", "1c", 0.5, 0.5, 0], ["B", "1d", 0.5, 0.5, 0.5]], "relaxed_in": "r²SCAN", "starting_structure": "a calculated one from the Alexandria database"}, "values": {"mean_charges_e": {"La": 1.33, "Ni": -0.18, "Ru": -0.49, "B": -0.49}, "mean_basin_volumes_Å3": {"La": 18.4, "Ni": 13.2, "Ru": 17.3, "B": 8.5}}, "ground_state": {"method": "r²SCAN", "program": "our DFT code", "energy_above_hull_meV_per_atom": 114, "magnetic_order": "none"}, "run_times": {"this_property": ["Our DFT code, r²SCAN single point with Bader charges (5 atoms, 1,152 k-points): 15 s on 4 vCPUs (AMD EPYC)."]}}